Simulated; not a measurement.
{"material": "Hf0.5Zr0.5O2 with Si on 6.25% of the cation sites, as a (111) film at 0% biaxial strain", "series": ["Fluorite oxides with 2 Si on cation sites, in a cell of 32 formula units, as a (111) film at 0% strain: the host changes", "Hf0.5Zr0.5O2 with 2 X on cation sites, in a cell of 32 formula units, as a (111) film at 0% strain: the element X changes", "Hf0.5Zr0.5O2 with n Si on cation sites, in a cell of 32 formula units, as a (111) film at 0% strain: the number n changes", "Hf0.5Zr0.5O2 with 2 Si on cation sites, in a cell of 32 formula units, as a (111) film: the strain changes"], "method": "Plane-wave PAW DFT in our DFT code, with static nuclei, in a neutral periodic cell of 32 formula units, Hf15Zr15Si2O64. Structures were searched with the learned potential PET-MAD, which also proposed the steps, and relaxed on r²SCAN+rVV10's forces at the k-point (¼, ¼, ¼). Values in r²SCAN, PBEsol and LDA are each relaxed again in that functional, on its own lattice, and HSE06's are single points on the r²SCAN+rVV10 structures. Energies, gaps and charges are taken on four k-points that include Γ, after a search for lower electronic states, which also tries spin in the main method, and in the others if the gap is narrow. A gap is between the last filled and the first empty level there, a defect's included. The smooth cutoff is centred at 570 eV, or 510 eV in HSE06. The film is a bulk cell with no surfaces, whose plane is held at this strain from the same composition's stress-free polar phase (positive is tensile). It can stretch and shear out of that plane. The polar phase's long axis is a, its polar and spacer layers alternate along b, and its polar axis is c. Space groups are those of the pure oxides. The starting state was tested for a plateau by relaxing its atoms further, towards 0.001 eV/Å, and then its cell if they moved, and any fall of over 0.5 meV per formula unit was kept. The reversed states and any minimum on a route weren't tested so. The cations are in one fixed quasi-random arrangement. Coordinations are Hoppe's effective ones, with their weighted bond lengths. The dopants' and vacancies' sites aren't searched again in the reversed state, so it can differ in energy. Uniform reversal is a climbing elastic band on which the rows of anions along c are held in step, as is the ions' net shift along a and b. The atoms are otherwise free. A barrier is its top over the starting state. That top wasn't tested for a second unstable direction, so a lower way may lie beside it. The polarisation is half the charge that a reversal moves along c, by Berry phases. Those phases, and the images' and the reversed state's energies, are at (¼, ¼, ¼). The steepest slope is the field along c at which the band's own path would run downhill throughout. Nothing is relaxed in a field, so it only estimates the intrinsic coercive field. Real films switch by nuclei and moving walls, at lower fields. The free path holds no atoms, and its barrier depends on the cell's size. It was searched with PET-MAD, on which its way between the saddles rests. The other methods have only the saddle that is highest in the main one.", "known_errors": ["The checks against measurements give mean differences, for r²SCAN+rVV10 unless another method is named. Our marks were set beforehand. A value's is in brackets, and changes between compositions or stresses have to be within 50% of their size, with 80% going the right way.", "The polarisation by the tetragonal route, against spontaneous ones inferred from Y-doped HfO2 films: 12% off on 3 values (mark 20%). This met our marks.", "That polarisation, against √3 times the remanent one of (111) HfO2 films with Ce, Y or Zr: 2.1 times as large on 5 values (mark 20%); the changes are 46% off; 2 of 2 go the right way. This missed our marks. A remanent value counts only the part of a film that is polar and switches.", "The steepest slope of a uniform reversal's energy against its polarisation, on the route where it's least, against the coercive fields along c of (111) HfO2 films with Ce, Y or Zr: 7.7 times as large on 5 values (mark 50%). This missed our marks. Films switch by nuclei and moving walls.", "Barriers have no measured values. Other dopants weren't checked, nor the effects of vacancies or strain.", "VASP's r²SCAN+rVV10 differs by 4% on 22 barriers (of 74 meV per formula unit on average).", "In undoped crystals, on 24 barriers (of 106 meV per formula unit on average), the differences from the RPA are 5% for r²SCAN+rVV10, 7% for r²SCAN, 5% for PBEsol, 9% for LDA and 12% for HSE06.", "The free path is searched twice, the second time harder, and the lower sound one is kept. ", "Our DFT code warns that the Berry phases' mesh is coarse, but 2×2×4 k-points changed 15 polarisations by 0.3% at most.", "Another quasi-random arrangement of the dopants changed 48 uniform barriers by 11% on average, and 37 meV per formula unit at most."], "doubts": ["Some of these results are doubtful; see the notes after them."], "starting_state": {"r²SCAN+rVV10": {"a_b_c_A": [5.276, 5.029, 5.039], "angles_deg": [90.0, 90.2, 90.1], "volume_per_cation_site_A3": 33.43, "by_element": {"Si": {"coordination": 4.9, "bond_A": 1.737, "bader_charge_e": 3.3}, "Hf": {"coordination": 6.4, "bond_A": 2.116, "bader_charge_e": 2.73}, "Zr": {"coordination": 6.5, "bond_A": 2.132, "bader_charge_e": 2.69}, "O": {"coordination": 3.1, "bond_A": 2.078, "bader_charge_e": -1.37}}, "mean_anion_shifts_from_fluorite_A": {"tetragonal_along_a": 0.387, "polar_along_c": 0.221, "antipolar_along_c": 0.243}, "mean_stress_in_the_plane_GPa": -0.7}, "gap_eV": {"r²SCAN+rVV10": 4.47, "HSE06": 5.62}}, "uniform_reversal": {"by the tetragonal structure": {"motion": "The threefold oxygens go back through their fluorite sites, and the same layers end polar.", "barrier_meV_per_formula_unit": {"r²SCAN+rVV10": 21.9, "r²SCAN": 20.3, "PBEsol": 26.6, "LDA": 27.3, "HSE06": 20.4}, "polarisation_uC_per_cm2": {"r²SCAN+rVV10": 44.2, "r²SCAN": 41.9, "PBEsol": 45.5, "LDA": 48.1}, "steepest_slope_as_a_field_there_and_back_MV_per_cm": {"r²SCAN+rVV10": [27.1, 7.7], "r²SCAN": [28.8, 9.1], "PBEsol": [25.3, 8.7], "LDA": [25.6, 9.2]}, "reversed_state's_energy_meV_per_formula_unit": {"r²SCAN+rVV10": 8.2, "r²SCAN": 8.4, "PBEsol": 9.6, "LDA": 8.9}, "r²SCAN+rVV10": {"tetragonal_minimum": "a distorted one, in which only 43% of the Hf and Zr that could have eight bonds keep them", "note": "A structure on the way lies below both polar states, so they're only metastable against it.", "polarisation_normal_to_the_film_uC_per_cm2": 25.8, "anions'_mean_travel_against_the_cations_A": 0.472, "effective_charge_of_an_anion_over_that_travel_e": -1.95, "images": {"charge_switched_uC_per_cm2": [0.0, 3.8, 8.2, 11.7, 20.1, 25.9, 31.8, 36.7, 40.9, 47.5, 52.7, 61.4, 71.8, 76.5, 81.7, 87.2, 88.4], "energy_meV_per_formula_unit": [0.0, 7.3, 11.6, 9.7, 5.5, -2.8, -12.0, -19.1, -21.7, 0.5, 1.1, 14.8, 22.0, 17.5, 9.5, 11.1, 8.2], "largest_force_left_eV_per_A": 0.06}}, "top": {"r²SCAN+rVV10": {"a_b_c_A": [5.281, 5.045, 5.035], "angles_deg": [89.8, 90.2, 89.9], "volume_per_cation_site_A3": 33.54, "by_element": {"Si": {"coordination": 4.0, "bond_A": 1.674, "bader_charge_e": 3.3}, "Hf": {"coordination": 6.2, "bond_A": 2.106, "bader_charge_e": 2.73}, "Zr": {"coordination": 6.3, "bond_A": 2.126, "bader_charge_e": 2.69}, "O": {"coordination": 2.9, "bond_A": 2.062, "bader_charge_e": -1.37}}, "mean_anion_shifts_from_fluorite_A": {"tetragonal_along_a": 0.366, "polar_along_c": -0.162, "antipolar_along_c": -0.141}, "mean_stress_in_the_plane_GPa": -1.5}, "gap_eV": {"r²SCAN+rVV10": 4.57, "HSE06": 5.73}}}, "with the layers changing roles": {"motion": "The spacer layers turn polar as the polar ones turn into spacers. Halfway is the Pbcn structure, or the tetragonal one where the antipolar shift vanishes.", "barrier_meV_per_formula_unit": {"r²SCAN+rVV10": 44.0, "r²SCAN": 29.6, "PBEsol": 41.7, "HSE06": 21.3}, "HSE06_along_the_band": {"about": "The r²SCAN+rVV10 top is image 6, where the start is 0. HSE06 was run on each inner image whose r²SCAN+rVV10 energy over the start is positive and exceeds 80% of HSE06's at that top, and its highest counts as its top. Its own path wasn't relaxed.", "energy_by_image_meV_per_formula_unit": {"2": 11.8, "3": 16.4, "4": 20.0, "5": 20.9, "6": 21.2, "7": 21.3, "8": 20.5, "9": 16.8, "10": 11.4}}, "another_way": "In r²SCAN+rVV10 this band keeps an antipolar shift halfway, as the Pbcn structure does. A second band to the same state, begun by the tetragonal structure, has a barrier of 37.7 meV per formula unit. So this route's other values aren't for the lowest way to that state.", "polarisation_uC_per_cm2": {"r²SCAN+rVV10": 41.3, "r²SCAN": 38.9, "PBEsol": 42.5, "LDA": 45.3}, "steepest_slope_as_a_field_there_and_back_MV_per_cm": {"r²SCAN+rVV10": [8.2, 9.5], "r²SCAN": [9.3, 10.0], "PBEsol": [7.2, 7.4]}, "reversed_state's_energy_meV_per_formula_unit": {"r²SCAN+rVV10": -2.2, "r²SCAN": -1.9, "PBEsol": -1.8, "LDA": -2.1}, "no_field": "In LDA the band takes another way, or is too irregular for one.", "antipolar_shift_near_halfway_A": {"r²SCAN+rVV10": 0.27, "r²SCAN": 0.3, "PBEsol": 0.27, "LDA": 0.02}, "r²SCAN+rVV10": {"polarisation_normal_to_the_film_uC_per_cm2": 24.2, "anions'_mean_travel_against_the_cations_A": 0.443, "effective_charge_of_an_anion_over_that_travel_e": -1.95, "images": {"charge_switched_uC_per_cm2": [0.0, 5.4, 13.0, 21.0, 27.9, 34.2, 41.1, 47.5, 54.0, 61.1, 69.5, 77.2, 82.7], "energy_meV_per_formula_unit": [0.0, 5.3, 17.5, 28.7, 37.9, 42.7, 44.3, 43.3, 38.8, 29.3, 17.2, 2.9, -2.2], "largest_force_left_eV_per_A": 0.03}}, "top": {"r²SCAN+rVV10": {"a_b_c_A": [5.462, 4.965, 5.103], "angles_deg": [90.0, 87.5, 88.7], "volume_per_cation_site_A3": 34.56, "by_element": {"Si": {"coordination": 5.0, "bond_A": 1.777, "bader_charge_e": 3.3}, "Hf": {"coordination": 5.7, "bond_A": 2.082, "bader_charge_e": 2.73}, "Zr": {"coordination": 5.8, "bond_A": 2.103, "bader_charge_e": 2.69}, "O": {"coordination": 2.8, "bond_A": 2.056, "bader_charge_e": -1.37}}, "mean_anion_shifts_from_fluorite_A": {"tetragonal_along_a": 0.464, "polar_along_c": 0.001, "antipolar_along_c": 0.273}, "mean_stress_in_the_plane_GPa": -0.1}, "gap_eV": {"r²SCAN+rVV10": 4.97, "HSE06": 6.12}}}, "across the cation planes": {"motion": "The threefold oxygens go on through a plane of cations, by the Pbcm structure. That moves charge the opposite way to the other two routes.", "barrier_meV_per_formula_unit": {"r²SCAN+rVV10": 186.0, "r²SCAN": 199.0, "PBEsol": 185.2, "LDA": 176.3, "HSE06": 213.0}, "polarisation_uC_per_cm2": {"r²SCAN+rVV10": 81.0, "r²SCAN": 82.9, "PBEsol": 80.0, "LDA": 79.3}, "steepest_slope_as_a_field_there_and_back_MV_per_cm": {"r²SCAN+rVV10": [18.5, 19.6], "r²SCAN": [19.4, 19.8], "PBEsol": [18.0, 19.7], "LDA": [17.9, 23.0]}, "reversed_state's_energy_meV_per_formula_unit": {"r²SCAN+rVV10": 0.6, "r²SCAN": 2.7, "PBEsol": -1.5, "LDA": -3.4}, "r²SCAN+rVV10": {"polarisation_normal_to_the_film_uC_per_cm2": 47.3, "anions'_mean_travel_against_the_cations_A": 0.831, "effective_charge_of_an_anion_over_that_travel_e": -2.03, "images": {"charge_switched_uC_per_cm2": [0.0, 7.8, 17.1, 28.9, 43.6, 59.7, 77.2, 97.5, 114.7, 128.8, 141.1, 152.6, 162.0], "energy_meV_per_formula_unit": [0.0, 11.4, 43.9, 83.5, 132.0, 170.9, 185.8, 170.9, 140.9, 99.5, 56.3, 12.8, 0.6], "largest_force_left_eV_per_A": 0.07}}, "top": {"r²SCAN+rVV10": {"a_b_c_A": [5.306, 4.959, 5.013], "angles_deg": [91.1, 90.2, 90.6], "volume_per_cation_site_A3": 32.97, "by_element": {"Si": {"coordination": 3.9, "bond_A": 1.673, "bader_charge_e": 3.28}, "Hf": {"coordination": 6.1, "bond_A": 2.117, "bader_charge_e": 2.72}, "Zr": {"coordination": 6.1, "bond_A": 2.126, "bader_charge_e": 2.67}, "O": {"coordination": 2.8, "bond_A": 2.055, "bader_charge_e": -1.37}}, "mean_anion_shifts_from_fluorite_A": {"tetragonal_along_a": 0.373, "polar_along_c": 0.613, "antipolar_along_c": 0.615}, "mean_stress_in_the_plane_GPa": 1.6}, "gap_eV": {"r²SCAN+rVV10": 4.51, "HSE06": 5.55}}}}, "easiest_uniform_route": {"r²SCAN+rVV10": "by the tetragonal structure", "r²SCAN": "by the tetragonal structure", "PBEsol": "by the tetragonal structure", "HSE06": "by the tetragonal structure or with the layers changing roles (within 2 meV)", "note": "r²SCAN+rVV10 counts the second band with the layers changing roles. The other methods have only the first bands."}, "lowest_free_path_found": {"search": "PET-MAD relaxed 14 paths, towards 3 reversed states. The one that was kept, by its r²SCAN+rVV10 top, began as the route with the layers changing roles, taken as a moving front. It has 4 high summits in PET-MAD, of which r²SCAN+rVV10 refined 3. No path began from the second, lower band with the layers changing roles, which might have led to a lower one.", "barrier_meV_per_formula_unit": {"r²SCAN+rVV10": 4.2, "r²SCAN": 6.4, "PBEsol": 1.4, "HSE06": 7.0}, "r²SCAN+rVV10": {"barrier_eV_per_cell": 0.13, "barrier_over_the_lowest_uniform_one": 0.19, "rows_of_oxygen_at_the_top": {"under a fifth of the way": 13, "on their way": 3, "over four fifths of the way": 0}}, "top": {"r²SCAN+rVV10": {"a_b_c_A": [5.304, 5.005, 5.033], "angles_deg": [90.3, 90.0, 90.1], "volume_per_cation_site_A3": 33.41, "by_element": {"Si": {"coordination": 5.0, "bond_A": 1.789, "bader_charge_e": 3.3}, "Hf": {"coordination": 6.3, "bond_A": 2.11, "bader_charge_e": 2.73}, "Zr": {"coordination": 6.5, "bond_A": 2.135, "bader_charge_e": 2.69}, "O": {"coordination": 3.1, "bond_A": 2.084, "bader_charge_e": -1.37}}, "mean_anion_shifts_from_fluorite_A": {"tetragonal_along_a": 0.397, "polar_along_c": 0.203, "antipolar_along_c": 0.257}, "mean_stress_in_the_plane_GPa": 0.5}, "gap_eV": {"r²SCAN+rVV10": 4.58, "HSE06": 5.73}}}, "changes": {"from": "Hf0.5Zr0.5O2 with Si on 6.25% of the cation sites, stress-free", "the barrier to uniform reversal by the tetragonal structure, in meV per formula unit": {"r²SCAN+rVV10": 8.2, "r²SCAN": 4.1, "PBEsol": 6.7, "LDA": 8.2, "HSE06": 7.0, "methods_agree_on_the_sign": "yes", "note": "The other case's record lists a doubt on this."}, "the barrier to uniform reversal with the layers changing roles, in meV per formula unit": {"r²SCAN+rVV10": -0.7, "r²SCAN": 1.8, "PBEsol": -1.5, "HSE06": 3.6, "methods_agree_on_the_sign": "too close to tell among these, but there is no value in LDA", "note": "The other case's record lists a doubt on this."}, "the barrier to uniform reversal across the cation planes, in meV per formula unit": {"r²SCAN+rVV10": 3.5, "r²SCAN": 4.0, "PBEsol": 3.5, "LDA": -2.4, "HSE06": 2.1, "methods_agree_on_the_sign": "no"}, "the polarisation that reverses by the tetragonal structure, in μC/cm²": {"r²SCAN+rVV10": 2.5, "r²SCAN": 2.9, "PBEsol": 2.4, "LDA": 2.0, "methods_agree_on_the_sign": "yes"}, "the polarisation that reverses across the cation planes, in μC/cm²": {"r²SCAN+rVV10": -0.1, "r²SCAN": -0.2, "PBEsol": 0.0, "LDA": 0.1, "methods_agree_on_the_sign": "too close to tell"}}, "r²SCAN+rVV10_structure_at_the_top_by_the_tetragonal_structure": {"cell_A": [[10.562, 0.044, -0.014], [-0.026, 10.09, -0.014], [-0.026, 0.044, 10.07]], "fractional_positions": {"Si": "0.9944 0.9998 0.0112; 0.2998 0.4578 0.3081", "Hf": "0.9847 0.0083 0.5217; 0.0072 0.2431 0.7826; 0.9808 0.5083 0.5193; 0.0086 0.7607 0.2531; 0.2319 0.2428 0.5350; 0.2262 0.7422 0.5102; 0.5258 0.2372 0.2815; 0.4978 0.2510 0.7817; 0.4931 0.5134 0.0305; 0.4911 0.5020 0.5350; 0.5123 0.7482 0.2717; 0.7591 0.0102 0.7751; 0.7373 0.2517 0.0170; 0.7418 0.2365 0.5303; 0.7363 0.7455 0.0254", "Zr": "0.0117 0.2425 0.2589; 0.9905 0.5125 0.0321; 0.0106 0.7487 0.7747; 0.2670 0.0120 0.2757; 0.2568 0.0015 0.7787; 0.2511 0.2628 0.0310; 0.2492 0.5049 0.7732; 0.2423 0.7454 0.0270; 0.4911 0.0080 0.0236; 0.4823 0.0043 0.5319; 0.5027 0.7433 0.7716; 0.7633 0.9927 0.2668; 0.7540 0.4930 0.2718; 0.7629 0.5071 0.7754; 0.7355 0.7422 0.5283", "O": "0.1708 0.1459 0.1692; 0.1056 0.1248 0.4071; 0.1358 0.1152 0.6605; 0.0907 0.1018 0.9215; 0.0845 0.3586 0.1050; 0.1837 0.3715 0.3688; 0.0779 0.3551 0.6149; 0.1689 0.3415 0.8587; 0.1337 0.6374 0.1509; 0.0697 0.6508 0.4155; 0.1377 0.6162 0.6519; 0.1066 0.6100 0.9014; 0.0799 0.8878 0.0937; 0.1696 0.8595 0.3496; 0.0756 0.8554 0.6085; 0.1761 0.8397 0.8530; 0.4098 0.1472 0.1515; 0.3600 0.1373 0.4092; 0.3861 0.1368 0.6593; 0.3485 0.1303 0.9082; 0.3277 0.4222 0.1516; 0.4251 0.3838 0.3788; 0.3360 0.3895 0.6309; 0.4055 0.3799 0.9045; 0.4061 0.6644 0.1257; 0.3225 0.6036 0.3767; 0.3864 0.6415 0.6315; 0.3553 0.6302 0.8879; 0.3314 0.9092 0.1130; 0.4168 0.8839 0.3744; 0.3206 0.8983 0.6125; 0.4214 0.8955 0.8669; 0.6571 0.1223 0.1435; 0.6095 0.0975 0.3937; 0.6380 0.1085 0.6445; 0.6012 0.1218 0.8924; 0.5882 0.3702 0.1399; 0.6700 0.3503 0.3837; 0.5807 0.3529 0.6321; 0.6557 0.3726 0.8833; 0.6432 0.6170 0.1476; 0.5840 0.6092 0.3958; 0.6360 0.6082 0.6477; 0.6038 0.6209 0.8983; 0.5917 0.8695 0.1290; 0.6742 0.8444 0.3657; 0.5768 0.8514 0.6187; 0.6710 0.8635 0.8730; 0.9251 0.1036 0.1245; 0.8544 0.1394 0.3877; 0.8912 0.1392 0.6451; 0.8450 0.1580 0.8837; 0.8417 0.3760 0.1239; 0.9299 0.3964 0.3591; 0.8258 0.3961 0.6155; 0.9202 0.4057 0.8641; 0.8857 0.6283 0.1553; 0.8298 0.6165 0.4073; 0.8882 0.6395 0.6501; 0.8577 0.6490 0.8980; 0.8420 0.8763 0.1196; 0.9200 0.8996 0.3645; 0.8274 0.8996 0.6168; 0.9297 0.9200 0.8760"}}, "notes_on_the_results": {"doubts": ["In LDA the band with the layers changing roles settled on another way than in r²SCAN+rVV10, so its top (21.1 meV per formula unit) isn't counted as this route's barrier.", "The structure found as the free path's top lies no higher than an end of its path in LDA (-1.0 meV per formula unit), so it's no top there, and isn't given as a barrier."]}, "run_times": ["tighter r²SCAN+rVV10 relaxations of the phases in our DFT code, 6 runs (96 atoms): 57 to 204 s each on 8 vCPUs (AMD EPYC, Intel Xeon).", "one route's r²SCAN+rVV10 relaxations and elastic bands in our DFT code, with starts and steps from PET-MAD, 5 runs (96 atoms): 1,522 to 3,888 s each on 8 vCPUs (Intel Xeon).", "a search for paths with PET-MAD, and its r²SCAN+rVV10 saddles in our DFT code, 2 runs (96 atoms): 1,600 to 2,191 s each on 16 vCPUs (Intel Xeon).", "r²SCAN+rVV10 single points in our DFT code, with a search for lower electronic states and Bader charges (96 atoms): 1,280 s on 8 vCPUs (AMD EPYC).", "the phases, bands and saddle relaxed again in r²SCAN, in our DFT code, with steps from PET-MAD, 2 runs (96 atoms): 147 to 6,529 s each on 8 vCPUs (AMD EPYC).", "tighter r²SCAN relaxations of the phases in our DFT code, 2 runs (96 atoms): 52 to 1,214 s each on 8 vCPUs (AMD EPYC, Intel Xeon).", "r²SCAN single points in our DFT code, with a search for lower electronic states (96 atoms): 604 s on 8 vCPUs (AMD EPYC).", "the phases, bands and saddle relaxed again in PBEsol, in our DFT code, with steps from PET-MAD, 2 runs (96 atoms): 137 to 1,916 s each on 8 vCPUs (AMD EPYC, Intel Xeon).", "tighter PBEsol relaxations of the phases in our DFT code, 2 runs (96 atoms): 47 to 613 s each on 8 vCPUs (AMD EPYC, Intel Xeon).", "PBEsol single points in our DFT code, with a search for lower electronic states (96 atoms): 153 s on 8 vCPUs (AMD EPYC).", "the phases, bands and saddle relaxed again in LDA, in our DFT code, with steps from PET-MAD, 2 runs (96 atoms): 112 to 4,038 s each on 8 vCPUs (AMD EPYC, Intel Xeon).", "tighter LDA relaxations of the phases in our DFT code, 2 runs (96 atoms): 31 to 263 s each on 8 vCPUs (AMD EPYC).", "LDA single points in our DFT code, with a search for lower electronic states (96 atoms): 115 s on 8 vCPUs (AMD EPYC).", "HSE06 single points in our DFT code, with a search for lower electronic states (96 atoms): 2,220 s on 16 vCPUs (Intel Xeon).", "HSE06 single points in our DFT code, with a search for lower electronic states, 2 runs (96 atoms): 71 s each on one H100.", "r²SCAN+rVV10 single points in our DFT code, with a search for lower electronic states and Berry phases (96 atoms): 3,148 s on 8 vCPUs (Intel Xeon).", "r²SCAN single points in our DFT code, with a search for lower electronic states and Berry phases (96 atoms): 3,760 s on 8 vCPUs (Intel Xeon).", "PBEsol single points in our DFT code, with a search for lower electronic states and Berry phases (96 atoms): 1,994 s on 8 vCPUs (Intel Xeon).", "LDA single points in our DFT code, with a search for lower electronic states and Berry phases (96 atoms): 654 s on 8 vCPUs (Intel Xeon).", "r²SCAN+rVV10 single points in our DFT code, with a search for lower electronic states (96 atoms): 355 s on 8 vCPUs (AMD EPYC)."]}